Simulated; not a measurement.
{"formula": "Fe4N", "space_group": "Pm-3m", "property": "the formation energy and the cohesive energy", "method": {"name": "the RPA on formation and cohesion, starting from the crystal as relaxed in r²SCAN", "program": "VASP 6.6.1", "as_run": ["VASP calculated the energy by the RPA, with exact exchange, on r²SCAN's orbitals, for the structure that r²SCAN relaxed, and moved no atom."], "by_quantity": ["formation energy, cohesive energy: RPA"], "in_general": "Exact exchange plus correlation in the random-phase approximation (RPA), on r²SCAN's orbitals, for the relaxed crystal, its elements and most free atoms, without vibrations. It takes metals and magnets. In our tests it missed 41 measured formation enthalpies by 0.05 eV per atom on average, and r²SCAN by 0.07. Twelve light insulators' cohesive energies were 0.1 to 0.4 eV per atom below the measurements in Goldzak et al. (2022). VASP gives the exchange and correlation energies. In a second check, our DFT code repeats them for the crystal and most elements, but no free atom. Our own scripts combine and extrapolate runs with several cutoffs, k-meshes, boxes and frozen cores.", "caveats": ["In our two tests on magnetic alloys the RPA was no surer than r²SCAN: both came within 0.02 eV per atom of CoPt's measured formation enthalpy, and bound FePt about 0.1 too strongly.", "The error is judged from the changes with the k-mesh and from tests against a second program. The cohesive energy's error also has an allowance for the free atoms, which is largest, and partly a guess, for an open d shell. Both errors leave out the RPA's own error.", "The RPA's orbitals, r²SCAN's and not PBEsol's, were chosen here partly because they matched measured energies and volumes slightly better, in tests that may have included this crystal.", "This is the accepted structure, with N in an octahedron of Fe. It has also been described in P-43m."]}, "notes": ["VASP calculated the energy by the RPA, with exact exchange, on r²SCAN's orbitals, for the structure that r²SCAN relaxed, and moved no atom.", "In our two tests on magnetic alloys the RPA was no surer than r²SCAN: both came within 0.02 eV per atom of CoPt's measured formation enthalpy, and bound FePt about 0.1 too strongly.", "The energy of Fe₄N is raised by an estimated 0.02 eV per atom, in step with its pure elements' when their magnetism is taken from PBEsol's orbitals, which give truer moments.", "Each code has its own such shift, which cancels in a formation energy as far as the atoms keep their elements' moments.", "The error is judged from the changes with the k-mesh and from tests against a second program. The cohesive energy's error also has an allowance for the free atoms, which is largest, and partly a guess, for an open d shell. Both errors leave out the RPA's own error. The calculations went as far as 125 k-points for Fe₄N."], "caution": "Some of these results are doubtful; see the notes after them.", "structure": {"cell": {"a": 3.791}, "sites": [["Fe", "1a", 0, 0, 0], ["Fe", "3c", 0, 0.5, 0.5], ["N", "1b", 0.5, 0.5, 0.5]], "relaxed_in": "r²SCAN", "starting_structure": "a calculated one from the Alexandria database"}, "values": {"formation_energy_by_the_RPA_in_eV_per_atom": -0.07, "cohesive_energy_by_the_RPA_in_eV_per_atom": 4.4}, "notes_on_the_results": {"notes": ["Formation energy by the RPA: −0.07 ± 0.06 eV per atom, from ferromagnetic bcc Fe (space group Im-3m) and N₂ molecules, whose energies were found beforehand. r²SCAN makes the moments of metallic Fe too large, so the magnetic part of its energy is the RPA's on PBEsol's orbitals, which in VASP raises the metal's energy by 0.03 eV for each Fe atom. Solid Fe is as r²SCAN+rVV10 relaxed it.", "r²SCAN itself gives a formation energy of −0.060 eV per atom. In our tests on six d metals' nitrides with a sound measurement, the RPA came within 0.03 eV per atom for TiN and Mo₂N and bound the others 0.05 to 0.20 too weakly, and r²SCAN missed by 0.01 to 0.19, on either side. In a wider test, of 13, the RPA on r²SCAN's orbitals missed by up to 0.39, and r²SCAN by up to 0.26.", "Cohesive energy by the RPA: 4.40 ± 0.49 eV per atom, from free atoms, without zero-point motion. For comparison, it gives 4.2 ± 0.6 for ferromagnetic bcc Fe and 4.77 for N₂ molecules, in eV per atom.", "r²SCAN itself gives a cohesive energy of 4.75 eV per atom.", "Fe₄N was run with spin, in the magnetic order that it was relaxed in, and r²SCAN's orbitals give it up to 3.1 μB on an atom."], "on_the_method": {"caveats": ["In our tests on six d metals' nitrides with a sound measurement, the RPA came within 0.03 eV per atom for TiN and Mo₂N and bound the others 0.05 to 0.20 too weakly, and r²SCAN missed by 0.01 to 0.19, on either side. In a wider test, of 13, the RPA on r²SCAN's orbitals missed by up to 0.39, and r²SCAN by up to 0.26."], "uncertainty_of_the_calculation": {"formation energy": "0.06 eV per atom", "cohesive energy": "0.49 eV per atom"}}}, "run_times": {"this_calculation": ["Choice of k-meshes: 1 s on 4 vCPUs (AMD EPYC).", "VASP, r²SCAN ground state, 2 runs (5 atoms, spin-polarised): 52 s (3×3×3 k-mesh) and 4.9 min (18×18×18 k-mesh) on 16 vCPUs (AMD EPYC).", "VASP, RPA@r²SCAN total energy with its ground state (5 atoms, 3×3×3 k-mesh, 540 eV cutoff, all bands, 360 eV response cutoff, spin-polarised): 19 min on 32 vCPUs (Intel Xeon).", "VASP, RPA@r²SCAN total energy at reduced cutoffs with its ground state, 2 runs (5 atoms, 400 eV cutoff, bands to 220 eV, 150 eV response cutoff, spin-polarised): 3.1 min (3×3×3 k-mesh) and 7.8 min (4×4×4 k-mesh) on 16 vCPUs (AMD EPYC).", "VASP, RPA@r²SCAN total energy at reduced cutoffs with its ground state (5 atoms, 5×5×5 k-mesh, 400 eV cutoff, bands to 220 eV, 150 eV response cutoff, spin-polarised): 13 min on 32 vCPUs (AMD EPYC).", "Together these used 21 vCPU-hours."]}}